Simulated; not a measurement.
{"formula": "CsCoScCl6", "space_group": "C2", "property": "Bader charges", "method": {"name": "r²SCAN+U+rVV10 (U = 2.3 eV on Co), with Bader's analysis of the density", "program": "our DFT code", "known_error": "In our tests on over 100 crystals, our DFT code's and VASP's mean charges of an element differed by 0.01 e in the median, and by about 0.3 e at most, in perchlorates, where our DFT code's match a calculation with all the electrons."}, "notes": ["A Bader charge is not an oxidation state: in a salt it's usually smaller, and in an alloy it also counts how the atoms share the space.", "Our own script averages the atoms' charges, and gives any maximum of the density on a bond between two like atoms of a non-metal or metalloid to those atoms.", "The remaining notes are on the crystal's structure and ground state.", "The crystal's structure is within 0.1 Å of space group P312.", "In our tests on five chlorides and bromides, the gap in r²SCAN with a U was up to 1.5 eV too narrow.", "r²SCAN+U+rVV10 can choose the wrong magnetic order, or give one to a crystal that really has none.", "With a U, an order of the d orbitals can distort a crystal far more than it really does."], "caution": "The crystal's structure or ground state is in some doubt; see the notes after the results.", "structure": {"cell": {"a": 6.375, "b": 11.08, "c": 7.79, "beta": 90.03}, "sites": [["Cs", "2a", 0, 0, 0], ["Co", "2b", 0, 0.6668, 0.5], ["Sc", "2b", 0, 0.334, 0.5], ["Cl", "4c", 0.1259, 0.5024, 0.6845], ["Cl", "4c", 0.1795, 0.8156, 0.6806], ["Cl", "4c", 0.1864, 0.1835, 0.682]], "relaxed_in": "r²SCAN+U+rVV10 (U = 2.3 eV on Co)", "starting_structure": "a calculated one from the Alexandria database"}, "values": {"mean_charges_e": {"Cs": 0.9, "Co": 1.29, "Sc": 2.02, "Cl": -0.7}, "mean_basin_volumes_Å3": {"Cs": 38.6, "Co": 10.6, "Sc": 9.6, "Cl": 31.3}}, "ground_state": {"method": "r²SCAN+U+rVV10", "program": "our DFT code", "energy_above_hull_meV_per_atom": 45, "magnetic_order": "ferromagnetic", "kind_of_order_is_decided_in_this_method": false}, "notes_on_the_results": {"notes": ["The basins leave out 10% of the cell, where the density is under 0.001 electrons per bohr³.", "The remaining notes are on the crystal's structure and ground state.", "The crystal's relaxation began in space group P312 with 9 atoms in the primitive cell, and didn't keep that symmetry.", "The magnetic order is undecided, since the lowest states are too close to rank with confidence."]}, "run_times": {"this_property": ["Our DFT code, r²SCAN+U+rVV10 single point with Bader charges (9 atoms, 180 k-points, spin-polarised): 52 s on 16 vCPUs (Intel Xeon)."]}}